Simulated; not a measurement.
{"formula": "GdAlO3", "space_group": "Pnma", "property": "the elastic constants, and the bulk, shear and Young's moduli, in a hybrid", "method": {"name": "small strains in a hybrid, starting from the crystal as relaxed in B3LYP", "program": "dft", "run_in": "B3LYP", "as_run": ["The DFT code strained the relaxed crystal in B3LYP. Its stresses aren't corrected for its coarse k-mesh, since r²SCAN may not hold this insulator's state."], "in_general": "The crystal is strained slightly along each independent direction, in the hybrid that relaxed it and its own magnetic order. Each cell's atoms are relaxed on a coarse k-mesh, and r²SCAN's change of stress on a fine one corrects for that, except in a magnetic or correlated insulator, or where a strain nearly closes r²SCAN's gap. The moduli are Hill's means at 0 K. The DFT code relaxes the crystal and each strained cell's atoms, and gives the stresses. Our own scripts combine them and fit the constants."}, "caution": "Some of these results are doubtful; see the notes after them.", "structure": {"cell": {"a": 5.37, "b": 7.498, "c": 5.276}, "sites": [["Gd", "4c", 0.0445, 0.25, 0.4902], ["Al", "4a", 0, 0, 0], ["O", "4c", 0.4822, 0.25, 0.5762], ["O", "8d", 0.2118, 0.5404, 0.7124]], "relaxed_in": "B3LYP", "starting_structure": "a measured one from the Crystallography Open Database"}, "values": {"bulk_modulus_in_GPa": 193, "shear_modulus_in_GPa": 115, "Young's_modulus_in_GPa": 288}, "notes_on_the_results": {"notes": ["The DFT code strained the relaxed crystal in B3LYP. Its stresses aren't corrected for its coarse k-mesh, since r²SCAN may not hold this insulator's state.", "Elastic constants in GPa (atoms relaxed under strains of about 1%, x along a and y in the plane of a and b): C₁₁ = 286, C₁₂ = 127, C₁₃ = 111, C₂₂ = 322, C₂₃ = 144, C₃₃ = 377, C₄₄ = 142, C₅₅ = 92.6, C₆₆ = 157.", "A polycrystal, by Hill's mean: bulk modulus 193 GPa, shear modulus 115 GPa, Young's modulus 288 GPa, Poisson's ratio 0.25."]}, "run_times": {"this_calculation": ["B3LYP relaxation in a fixed cell for the elastic constants, 7 runs (20 atoms, 3×3×3 k-mesh, spin-polarised): from 6.3 min (4 steps) to 14 min (5 steps) on 16 vCPUs, summing to 65 min."]}}